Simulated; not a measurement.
{"formula": "YSc5Sb6", "space_group": "C2/m", "property": "band gap", "method": {"name": "HSE06, without phonons or spin–orbit coupling, but for the values that name the coupling", "program": "dft", "known_error": "In our tests HSE06 closed several narrow gaps, of up to 0.3 eV, and an optical one of 0.75 eV. A zero can also be false where the real crystal has a lower symmetry."}, "values": {"band_gap_eV": 0.0, "band_gap_with_spin_orbit_eV": 0.0}, "structure": {"cell": {"a": 7.246, "b": 12.545, "c": 7.251, "beta": 109.49}, "sites": [["Y", "2a", 0, 0, 0], ["Sc", "2d", 0, 0.5, 0.5], ["Sc", "4g", 0, 0.3323, 0], ["Sc", "4h", 0, 0.1629, 0.5], ["Sb", "4i", 0.2582, 0, 0.747], ["Sb", "8j", 0.2433, 0.3289, 0.7437]], "relaxed_in": "r²SCAN+rVV10", "starting_structure": "a calculated one from the Alexandria database"}, "ground_state": {"method": "r²SCAN+rVV10", "program": "dft", "energy_above_hull_meV_per_atom": 9, "band_gap_eV": 0.0, "band_gap_with_spin_orbit_eV": 0.0, "magnetic_order": "none"}, "notes_on_the_results": {"notes": ["When HSE06 is made self-consistent with spin–orbit coupling, there is still no gap."]}, "run_times": {"this_property": ["HSE06 single point with band energies (12 atoms, 60 k-points, bands at 4 k-points): 49 s on 16 vCPUs (AMD EPYC).", "r²SCAN+SOC single point with band energies (12 atoms, 100 k-points, with a search for the band edges over many further k-points): 25 s on 16 vCPUs (AMD EPYC).", "HSE06+SOC single point with band energies (12 atoms, 60 k-points, bands at 2 k-points): 4.2 min on 32 vCPUs (AMD EPYC).", "r²SCAN single point (12 atoms, 32 k-points): 9 s on 4 vCPUs (AMD EPYC).", "r²SCAN single point (12 atoms, 288 k-points): 15 s on 16 vCPUs (AMD EPYC).", "r²SCAN single point with band energies (12 atoms, 160 k-points, bands at 241 k-points): 20 s on 16 vCPUs (AMD EPYC).", "Together these used 2.7 vCPU-hours."]}}